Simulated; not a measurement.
{"formula": "TaRuS4", "space_group": "Pmn2_1", "property": "band gap", "method": {"name": "HSE06, without phonons or spin–orbit coupling", "program": "dft", "known_error": "In our tests HSE06 left no gap in two magnets that are measured to have one of about 1 eV or more."}, "notes": ["The calculation keeps the crystal's symmetry, so it could miss a gap that needs orbitals or charges to order, or atoms to pair.", "Spin–orbit coupling, which is left out, can open a gap in a partly filled 4d or 5d shell.", "An atomic sphere holds only a third to three quarters of a 4d or 5d ion's spin.", "The remaining notes are on the crystal's structure and ground state.", "The magnetic orders were compared without spin–orbit coupling, which is strong on Ru, and can change which is lowest.", "r²SCAN+rVV10 can give a metal moments that are too large, or that the real one lacks, and can choose the wrong order."], "caution": "The crystal's structure or ground state is in some doubt; see the notes after the results.", "structure": {"cell": {"a": 3.358, "b": 11.454, "c": 11.802}, "sites": [["Ru", "2a", 0, 0.0411, 0], ["Ru", "2a", 0, 0.2392, 0.4885], ["Ta", "2a", 0, 0.5535, 0.9943], ["Ta", "2a", 0, 0.7515, 0.4946], ["S", "2a", 0, 0.056, 0.3901], ["S", "2a", 0, 0.1915, 0.8577], ["S", "2a", 0, 0.3562, 0.1079], ["S", "2a", 0, 0.3893, 0.6311], ["S", "2a", 0, 0.5541, 0.3822], ["S", "2a", 0, 0.7009, 0.8557], ["S", "2a", 0, 0.8583, 0.0985], ["S", "2a", 0, 0.8994, 0.6332]], "relaxed_in": "r²SCAN+rVV10", "starting_structure": "a guess, made by putting other elements into another crystal's structure, and relaxing or resizing it with learned potentials"}, "values": {"band_gap_eV": 0.0, "sizes_of_the_largest_moments_within_atomic_spheres_μB": {"Ru": 0.66}}, "ground_state": {"method": "r²SCAN+rVV10", "program": "dft", "energy_above_hull_meV_per_atom": 85, "band_gap_eV": 0.0, "band_gap_with_spin_orbit_eV": 0.0, "magnetic_order": "antiferromagnetic", "kind_of_order_is_decided_in_this_method": false}, "notes_on_the_results": {"notes": ["The valence and conduction bands overlap, by at least 0.22 eV.", "The remaining notes are on the crystal's structure and ground state.", "The magnetic order is undecided, since the lowest states are too close to rank with confidence.", "The ground state's bands, in r²SCAN+rVV10, touch or overlap only slightly, and that functional can close a real gap."]}, "run_times": {"this_property": ["HSE06 single point with band energies, 2 runs (24 atoms, 32 k-points, spin-polarised): 14 min (bands at 9 k-points) and 23 min (bands at 7 k-points) on 32 vCPUs.", "PBEsol+U single point, 4 runs (24 atoms, 6 k-points, spin-polarised): 16 to 22 s each on 4 vCPUs (AMD EPYC), summing to 82 s.", "PBEsol+U search for the lowest filling of the orbitals (24 atoms, 6 k-points, spin-polarised, light settings): 52 s on 4 vCPUs (AMD EPYC).", "Together these used 20 vCPU-hours."]}}